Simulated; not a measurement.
{"title": "OH* + H* → H₂O(g), at an adatom and the nearest rest atom (N–H and Ga–OH) on otherwise H-covered GaN(0001)-2×2 with N adatoms", "sort": "recombinative desorption", "process": "epitaxy on GaN from the vapour, or its doping, pretreatment or contamination", "equation": "OH* + H* → H₂O(g)", "surface": "H-covered GaN(0001)-2×2 with N adatoms: the face that ends in Ga, with one adatom over a hollow and one rest atom in each 2×2 unit. Each dangling bond bears H, except at the reacting site. The site is an adatom and the nearest rest atom (N and Ga), of which the first bears H and the second OH. In the equation, * marks a group on the surface.", "series": [{"series": "recombinative desorption, as the reaction changes (crystal: GaN; face: (0001)-2×2 with N adatoms; cover of the other sites: H; site: an adatom and the nearest rest atom)", "what_changes": "the reaction", "here": "OH* + H* → H₂O(g), at an adatom and the nearest rest atom (N–H and Ga–OH)"}, {"series": "recombinative desorption, as the face changes (reaction: OH* + H* → H₂O(g); crystal: GaN; cover of the other sites: H)", "what_changes": "the face", "here": "(0001)-2×2 with N adatoms, at an adatom and the nearest rest atom (N–H and Ga–OH)"}, {"series": "recombinative desorption, as the crystal changes (reaction: OH* + H* → H₂O(g); face: (0001)-2×2 with N adatoms; cover of the other sites: H; site: an adatom and the nearest rest atom)", "what_changes": "the crystal", "here": "GaN, at an adatom and the nearest rest atom (N–H and Ga–OH)"}], "method": {"slab": "The slab has 8 atomic layers, and was built at the bulk's r²SCAN+rVV10 lattice constants. Its lowest two layers are held, as is the underside's ending of H on three dangling bonds in four and BF₃ on the fourth. The top's reconstruction and cover were chosen, and weren't tested against others. For this record DFT relaxed all but the 45 held atoms of the slab's 127 (Ga₄₈B₃N₅₁H₁₅OF₉), in a periodic cell of 11.01 by 11.01 Å at 120° (1.05 nm²) that is 25 Å high.", "dft": "Plane-wave PAW DFT in our DFT code, with a cutoff of 570 eV (around which the plane waves fade out), a 2×2 mesh of k-points shifted from Γ by 0.5 and 0.5 of a step, Gaussian smearing of 0.02 eV and a dipole correction. Each gas is one molecule in a box, at the same cutoff. Structures were converged on r²SCAN+rVV10's own forces, to 0.03 eV/Å unless a doubt says otherwise, by our optimiser, in which a learned potential only chooses the next point. Each energy is then a single point with a search for lower electronic states, magnetic ones included. The values in HSE06-D3(BJ), rev-vdW-DF2, RPBE and ωB97M-V are such single points on r²SCAN+rVV10's structures, and not those methods' own minima or saddles. RPBE has no dispersion term, so can put a state that dispersion binds, as it does a large adsorbed molecule, far too high.", "search": "Paths were searched with the potential PET-MAD (PET-MAD-S 1.6, learned from r²SCAN without spin), with D3(BJ) added. From 1 choice of reacting atoms it relaxed 95 poses with the bonds half made, tried to climb from 3 of them to saddles, and drove the bonds from 10 other starts, and found 11 paths, repeats included. One of the lowest paths was then tried in DFT. Each saddle has a negative curvature in DFT, and was followed down on both sides. A lower path, or another reaction altogether, may exist.", "zero_point_terms": "They are harmonic, from the vibrations of 11 atoms at and around the reacting bonds, with all the others held. Each is for r²SCAN+rVV10's own states, and needn't suit a method whose value is between others."}, "known_errors": ["This sort of step missed our check against measurements. Against 6 measured barriers to the desorption of H₂ from Si, Ge and diamond, and of HCl and HBr from Ge, with zero-point terms added and the lowest of our mechanisms for each, r²SCAN+rVV10 was off by 0.33 eV on average (15% of their mean size), and too high in 4. On the same structures the error was 0.34 eV (15%) in HSE06-D3(BJ), 0.43 eV (19%) in rev-vdW-DF2, 0.49 eV (21%) in RPBE. Of 8 differences over 0.3 eV between those cases, r²SCAN+rVV10 had the right sign in 8, and was off by 0.63 eV (39%) on average. Most of the references rest on desorption peaks with an assumed prefactor, and are uncertain by about 15%. The largest misses, on diamond, are each for one mechanism. ", "In 94 random steps of this kind, a second search with two to four times the tries found a path more than 0.1 eV lower, or one with no barrier, in 6, where barriers averaged 1.0 eV. Six slower ones hadn't ended, and neither search can find a mechanism that wasn't among its routes.", "On our structures, mostly of non-metals, VASP's single points repeated 133 of r²SCAN+rVV10's barriers to 0.008 eV on average (1% of their mean size), and 159 reaction energies to 0.012 eV (1%). A finer k-mesh moved such values by under 0.01 eV on average (under 1%), and by 0.17 eV at most.", "Energies are electronic ones, extrapolated to no smearing, with no zero-point, thermal or entropy terms and no spin–orbit coupling. They hold for this slab and coverage, and the slab's size wasn't varied for this case."], "doubts": ["Some of these results are doubtful; see the notes after them."], "reacting_bonds": {"site_and_mechanism": "the two groups join and leave", "bonds_to_form": ["H125–O126"], "bonds_to_break": ["N119–H125"], "bonds_free_to_break_or_stay": ["Ga3–O126"]}, "outcome": "One saddle was found on the path. The path's largest rise is from the surface before the step to the products apart.", "values": [{"quantity": "barrier", "definition": "The energy of the saddle less that of the surface before the step.", "eV": null, "withheld_because": ["The path's saddle only joins two like structures, in which like atoms have changed places, so it isn't this step's."]}, {"quantity": "reverse barrier, with further reactions", "definition": "The energy of the saddle less that of the path's end. It isn't that of the equation as written, since other bonds have changed too (in the path's end, N119–H127 formed, and O126–H127 parted).", "eV": null, "withheld_because": ["The path's saddle only joins two like structures, in which like atoms have changed places, so it isn't this step's."]}, {"quantity": "largest rise", "definition": "Each method's own largest rise from one state to a later one, between the reactants and the products, among the states that it calculated. In r²SCAN+rVV10 it's from the surface before the step to the products apart.", "eV": null, "withheld_because": ["The path's saddle only joins two like structures, in which like atoms have changed places, so it isn't this step's."]}, {"quantity": "reaction energy", "definition": "The energy of the products apart less that of the surface before the step. It's negative where the step releases energy. The surface after is the lowest of 2 relaxed forms.", "eV": {"r²SCAN+rVV10": 3.61, "HSE06-D3(BJ)": 3.57, "rev-vdW-DF2": 3.28, "RPBE": 2.85, "ωB97M-V": 3.7}, "agreement": "The slab's 4 methods with dispersion agree on the sign, and span 0.42 eV, or 12% of r²SCAN+rVV10's value. RPBE, without dispersion, has the same sign as r²SCAN+rVV10.", "zero_point_term_to_add_eV": {"r²SCAN+rVV10": -0.08}}, {"quantity": "reaction energy before anything leaves, with further reactions", "definition": "The energy of the path's end less that of the surface before the step. It isn't that of the equation as written, since other bonds have changed too (in the path's end, N119–H127 formed, and O126–H127 parted).", "eV": null, "withheld_because": ["The path's saddle only joins two like structures, in which like atoms have changed places, so it isn't this step's."]}, {"quantity": "desorption energy of what leaves, with further reactions", "definition": "The energy of the products apart less that of the path's end. It includes the surface's relaxation afterwards, and no barrier to it was searched for. It isn't that of the equation as written, since other bonds have changed too (in the path's end, N119–H127 formed, and O126–H127 parted).", "eV": null, "withheld_because": ["The path's saddle only joins two like structures, in which like atoms have changed places, so it isn't this step's."]}], "notes": ["The first search's path had its top at +2.60 eV from the surface before the step in r²SCAN+rVV10, and a saddle at which none of the step's bonds was clearly changing. So the search was repeated from another seed. That gave a path whose saddles and end reach +2.67 eV, and whose last energy, with any further reactions, is +3.61 eV. It was less sound or not clearly better, so this record gives the first. The first's last energy is +3.61 eV.", "No rate is given, since the barrier or the vibrations that were calculated don't support one."], "states": {"about": "All of these are r²SCAN+rVV10's, unless a key names another method. An atom's number is its place in the cell, and a bonded neighbour is any atom within about 1.3 times the sum of the covalent radii, which at a saddle can be a mere contact. Energies count from the surface before the step, with any arriving gas far away. An imaginary wavenumber is from DFT's curvature along a direction that the optimiser's model gave, so its size is a lower limit. Stiff vibrations are the harmonic ones above 1300 cm⁻¹, of the atoms around the reacting bonds alone. A slab's gap and edges are those of the whole thin slab at its k-points, surface states and underside included, so they aren't the material's own. Those points omit Γ, so they can overstate even the slab's gap, and serve only to compare states. Where a molecule has no bound empty level, its LUMO is a state of its box. The dipole is the whole cell's, and is positive where its positive end is on top.", "in_order": [{"state": "the surface before the step", "is": "a minimum", "energy_eV": 0.0, "lengths_Å": {"H125–O126": 3.88, "N119–H125": 1.02, "Ga3–O126": 1.84}, "stiff_vibrations_per_cm": [3510, 3845], "bonded_neighbours_Å": {"Ga3": "O126 1.84, N13 1.91, N17 1.92, N15 1.92", "N119": "H125 1.02, Ga6 2.06, Ga7 2.06, Ga10 2.07", "H125": "N119 1.02", "O126": "H127 0.96, Ga3 1.84"}, "bader_charges_e": {"Ga3": 1.76, "N119": -1.41, "H125": 0.36, "O126": -1.26}, "gap_eV": {"r²SCAN+rVV10": 2.68, "HSE06-D3(BJ)": 3.52}, "band_edges_from_the_vacuum_eV": {"r²SCAN+rVV10": {"highest_filled": -5.58, "lowest_empty": -2.9}, "HSE06-D3(BJ)": {"highest_filled": -6.06, "lowest_empty": -2.54}}, "dipole_e_Å": 1.55}, {"state": "the path's start", "is": "a minimum", "energy_eV": 0.0, "lengths_Å": {"H125–O126": 3.38, "N119–H125": 1.02, "Ga3–O126": 1.84}}, {"state": "the saddle", "is": "a saddle", "energy_eV": 2.6, "lengths_Å": {"H125–O126": 0.97, "N119–H125": 2.94, "Ga3–O126": 2.16}, "angles_deg": {"N119–H125–O126": 106, "Ga3–O126–H125": 109}, "imaginary_wavenumber_per_cm": 361, "stiff_vibrations_per_cm": [1632, 3667, 3713], "bonded_neighbours_Å": {"Ga3": "N17 1.85, N15 1.87, N13 1.87, O126 2.16", "N119": "Ga6 1.98, Ga7 1.98, Ga10 2.02", "H125": "O126 0.97", "O126": "H125 0.97, H127 0.97, Ga3 2.16"}, "bader_charges_e": {"Ga3": 1.7, "N119": -1.49, "H125": 0.61, "O126": -1.19}, "gap_eV": {"r²SCAN+rVV10": 1.39, "HSE06-D3(BJ)": 2.25}, "dipole_e_Å": 1.5}, {"state": "the path's end", "is": "a minimum", "energy_eV": 0.0, "lengths_Å": {"H125–O126": 0.96, "N119–H125": 4.29, "Ga3–O126": 1.84}, "stiff_vibrations_per_cm": [3519, 3847], "bonded_neighbours_Å": {"Ga3": "O126 1.84, N17 1.91, N15 1.92, N13 1.92", "N119": "H127 1.02, Ga10 2.05, Ga7 2.05, Ga6 2.05", "H125": "O126 0.96", "O126": "H125 0.96, Ga3 1.84"}, "bader_charges_e": {"Ga3": 1.76, "N119": -1.4, "H125": 0.55, "O126": -1.26}, "gap_eV": {"r²SCAN+rVV10": 2.68, "HSE06-D3(BJ)": 3.52}, "dipole_e_Å": 1.55, "other_bonds_since_the_reactants": "N119–H127 formed, and O126–H127 parted"}, {"state": "the surface after the step", "is": "a minimum", "bonded_neighbours_Å": {"Ga3": "N17 1.83, N15 1.85, N13 1.85", "N119": "Ga6 1.97, Ga7 1.97, Ga10 1.98"}, "bader_charges_e": {"Ga3": 1.59, "N119": -1.47}, "gap_eV": {"r²SCAN+rVV10": 1.24, "HSE06-D3(BJ)": 2.12}, "band_edges_from_the_vacuum_eV": {"r²SCAN+rVV10": {"highest_filled": -4.68, "lowest_empty": -3.44}, "HSE06-D3(BJ)": {"highest_filled": -5.19, "lowest_empty": -3.07}}, "dipole_e_Å": 1.25}, {"state": "the leaving gas", "is": "a molecule of H₂O", "lengths_Å": {"H125–O126": 0.96}, "stiff_vibrations_per_cm": [1642, 3810, 3911], "bonded_neighbours_Å": {"H125": "O126 0.96", "O126": "H125 0.96, H127 0.96"}, "bader_charges_e": {"H125": 0.57, "O126": -1.14}, "homo_lumo_gap_eV": {"r²SCAN+rVV10": 7.22, "HSE06-D3(BJ)": 7.97}}]}, "structures": {"about": "Positions in Å of the reacting groups and the atoms that hold them, with the vacuum along +z. The slab is periodic in its plane, so two bonded atoms may be printed a cell apart. The minima and saddles are r²SCAN+rVV10's.", "the path's start": "Ga3 0.92 1.60 16.32; Ga6 3.58 3.32 16.46; Ga7 1.09 4.76 16.46; Ga10 3.58 6.21 16.45; N13 1.81 0.03 15.68; N15 -0.88 1.59 15.68; N17 1.82 3.16 15.66; N119 2.76 4.77 17.66; H125 2.74 4.74 18.68; O126 1.07 1.85 18.14; H127 0.68 1.17 18.70", "the saddle": "Ga3 0.92 1.60 16.12; Ga6 3.57 3.38 16.50; Ga7 1.14 4.78 16.50; Ga10 3.54 6.14 16.56; N13 1.82 0.02 15.69; N15 -0.90 1.58 15.69; N17 1.82 3.15 15.62; N119 2.71 4.70 17.70; H125 0.70 2.71 18.50; O126 1.06 1.84 18.26; H127 2.00 1.96 18.50", "the path's end": "Ga3 0.93 1.60 16.32; Ga6 3.58 3.32 16.46; Ga7 1.09 4.76 16.46; Ga10 3.58 6.21 16.45; N13 1.81 0.03 15.68; N15 -0.88 1.59 15.68; N17 1.82 3.16 15.66; N119 2.76 4.77 17.66; H125 0.68 1.17 18.70; O126 1.07 1.85 18.14; H127 2.74 4.74 18.68"}, "notes_on_the_results": {"doubts": ["By the path's end, N119–H127 formed, and O126–H127 parted too. The equation doesn't show that, and the energies include it.", "At the saddle none of the step's own bonds is clearly forming or breaking: each is either well beyond a bond's length or little changed by the unstable mode, in which H127 moves most. So it's either a very loose saddle or that of another motion on the way, such as a group's turning. Values that rest on it are this path's, and a better path may lie lower."]}, "run_times": ["relaxations with the learned potential PET-MAD and D3(BJ) (127 atoms): 43 s on 8 vCPUs (AMD EPYC).", "search for the step's paths with the learned potential PET-MAD and D3(BJ), 2 runs (127 atoms): 2,344 to 4,109 s each on 16 vCPUs (AMD EPYC).", "r²SCAN+rVV10 relaxation in our DFT code, with the learned potential PET-MAD choosing the steps, 4 runs (124 to 127 atoms): 156 to 230 s each on 16 vCPUs (AMD EPYC, AMD EPYC 9755, Intel Xeon).", "r²SCAN+rVV10 single point in our DFT code, with a search for lower electronic states, 11 runs (124 to 127 atoms): 149 to 702 s each on 16 vCPUs (AMD EPYC, Intel Xeon).", "r²SCAN+rVV10 search for saddles and their ends in our DFT code, with the learned potential PET-MAD choosing the steps, 2 runs (127 atoms): 2,482 to 3,772 s each on 16 vCPUs (Intel Xeon).", "r²SCAN+rVV10 relaxation of a molecule in our DFT code, with the learned potential PET-MAD choosing the steps, 2 runs (3 atoms): 12 to 153 s each on 8 vCPUs (AMD EPYC, Intel Xeon).", "r²SCAN+rVV10 single point of a molecule in our DFT code, with a search for lower electronic states, 2 runs (3 atoms): 13 to 60 s each on 8 vCPUs (AMD EPYC, Intel Xeon).", "rev-vdW-DF2 single point of a molecule in our DFT code, with a search for lower electronic states, 2 runs (3 atoms): 18 to 19 s each on 8 vCPUs (AMD EPYC, Intel Xeon).", "RPBE single point of a molecule in our DFT code, with a search for lower electronic states, 2 runs (3 atoms): 6 to 9 s each on 8 vCPUs (AMD EPYC).", "HSE06-D3(BJ) single point of a molecule in our DFT code, with a search for lower electronic states, 2 runs (3 atoms): 17 to 23 s each on 8 vCPUs (AMD EPYC, Intel Xeon).", "ωB97M-V single point of a molecule in our DFT code, with a search for lower electronic states, 2 runs (3 atoms): 47 to 56 s each on 8 vCPUs (AMD EPYC, Intel Xeon).", "rev-vdW-DF2 single point in our DFT code, with a search for lower electronic states (127 atoms): 149 s on 16 vCPUs (Intel Xeon).", "RPBE single point in our DFT code, with a search for lower electronic states (127 atoms): 255 s on 16 vCPUs (Intel Xeon).", "HSE06-D3(BJ) single point in our DFT code, with a search for lower electronic states (127 atoms): 1,390 s on 16 vCPUs (Intel Xeon).", "ωB97M-V single point in our DFT code, with a search for lower electronic states (127 atoms): 2,448 s on 16 vCPUs (AMD EPYC).", "rev-vdW-DF2 single points on 3 structures in our DFT code, with a search for lower electronic states, 2 runs (127 atoms): 458 to 759 s each on 16 vCPUs (AMD EPYC, Intel Xeon).", "RPBE single points on 3 structures in our DFT code, with a search for lower electronic states, 2 runs (127 atoms): 509 to 572 s each on 16 vCPUs (AMD EPYC, Intel Xeon).", "HSE06-D3(BJ) single points on 3 structures in our DFT code, with a search for lower electronic states (127 atoms): 3,394 s on 16 vCPUs (Intel Xeon).", "ωB97M-V single points on 3 structures in our DFT code, with a search for lower electronic states (127 atoms): 14,239 s on 16 vCPUs (Intel Xeon).", "r²SCAN+rVV10 force constants by finite differences in our DFT code, 7 runs (124 to 127 atoms): 640 to 4,674 s each on 16 vCPUs (AMD EPYC, Intel Xeon).", "r²SCAN+rVV10 force constants by finite differences in our DFT code, 2 runs (3 atoms): 33 to 53 s each on 8 vCPUs (AMD EPYC).", "HSE06-D3(BJ) single points on 3 structures in our DFT code, with a search for lower electronic states (127 atoms): 73 s on one H100.", "ωB97M-V single points on 3 structures in our DFT code, with a search for lower electronic states (127 atoms): 177 s on one H100."]}